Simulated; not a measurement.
{"formula": "Sm8CoGa3", "space_group": "P6_3mc", "property": "electric field gradients and quadrupole couplings", "method": {"name": "r²SCAN", "program": "our DFT code", "known_error": "In our tests on 74 crystals, none a known magnet or with a U, 83 quadrupole couplings lay typically 10% from the measured ones, but small ones can be far off, and in four salts with nearly degenerate d orbitals Fe's Mössbauer splittings were mostly 1.6 to 3 times too large."}, "notes": ["The gradients are for atoms at rest. Vzz is the tensor's principal value of largest size. A coupling is the size of eQVzz/h, for the isotope's tabulated quadrupole moment Q (Stone, IAEA, INDC(NDS)-0833, 2021). A site's number counts its element's sites in the structure's order.", "Any hyperfine field from the 4f moments of Sm is left out.", "The remaining notes are on the crystal's structure and ground state.", "Sm is calculated as trivalent, with its 4f electrons held in the core, so their moment and levels are left out. Its PAW file is pslibrary's, regenerated with an added f projector that was set by agreement with VASP.", "r²SCAN can choose the wrong magnetic order, or give one to a crystal that really has none."], "caution": "Some of these results are doubtful; see the notes after them.", "values": {"sites": {"Sm1": {"Vzz_1e21_V_per_m2": null}, "Sm2": {"Vzz_1e21_V_per_m2": null}, "Sm3": {"Vzz_1e21_V_per_m2": null}, "Sm4": {"Vzz_1e21_V_per_m2": null}, "Co": {"Vzz_1e21_V_per_m2": 1.8, "asymmetry": 0.0, "isotope": "59Co", "quadrupole_coupling_size_MHz": 18.3, "highest_NQR_line_MHz": 3.93}, "Ga": {"Vzz_1e21_V_per_m2": 3.06, "asymmetry": 0.88, "Vzz_axis": "towards a neighbouring Sm", "isotope": "69Ga", "quadrupole_coupling_size_MHz": 12.7, "highest_NQR_line_MHz": 7.1}}}, "structure": {"cell": {"a": 10.225, "c": 7.028}, "sites": [["Sm", "2a", 0, 0, 0], ["Sm", "2b", "1/3", "2/3", 0.1028], ["Sm", "6c", 0.1714, 0.8286, 0.7821], ["Sm", "6c", 0.463, 0.537, 0.4829], ["Co", "2b", "1/3", "2/3", 0.7161], ["Ga", "6c", 0.164, 0.836, 0.2329]], "relaxed_in": "r²SCAN", "starting_structure": "a calculated one from the Materials Project"}, "ground_state": {"method": "r²SCAN", "program": "our DFT code", "energy_above_hull_meV_per_atom": 0, "magnetic_order_without_4f_moments": "antiferromagnetic", "kind_of_order_is_decided_in_this_method": false}, "notes_on_the_results": {"notes": ["In 10²¹ V/m², Vzz comes out as −7.72 (asymmetry 0.00) at Sm1, +4.76 (asymmetry 0.00) at Sm2, +5.4 (asymmetry 0.84) at Sm3 and −5.37 (asymmetry 0.75) at Sm4. That isn't given as a value, since the 4f electrons are frozen as a round shell, which leaves out their own gradient.", "By Löwdin's projections, Ga's p orbital along the axis of Vzz holds 0.84 electrons, and the two across it 0.89 each on average. These counts move charge from anions to cations, so they compare only between sites with like neighbours, and to about 0.03 electron. In our tests an imbalance of under 0.2 electron followed the gradient poorly.", "The gradients are those of the magnetic state, whose order, uneven filling of the orbitals or slight distortion can give a site a gradient or an asymmetry that the structure's symmetry forbids. Where it makes a site's atoms differ, the largest is given. Vzz runs from −5.37 to −5.18 at Sm4 and from +1.72 to +1.80 at Co. An NQR line leaves out the hyperfine field of that order, which would split it.", "Where the asymmetry is near 1, Vzz's sign and axis say little.", "The remaining notes are on the crystal's structure and ground state.", "The magnetic order is undecided, since the lowest states are too close to rank with confidence.", "Calculated moments can open a gap as narrow as this crystal's in one that is really a metal, as r²SCAN's do in TaSe₂, though a real gap may also be wider."]}, "run_times": {"this_property": ["Our DFT code, r²SCAN single point with electric field gradients, 2 runs (48 atoms, spin-polarised): 4.5 min (48 k-points) and 12 min (100 k-points) on 16 vCPUs (AMD EPYC).", "Our DFT code, r²SCAN single point, 2 runs (48 atoms, 100 k-points, spin-polarised): 11 to 18 min each on 16 vCPUs (AMD EPYC).", "Together these used 12 vCPU-hours."]}}